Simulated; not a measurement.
{"series": "Reductive elimination of H–X from InH2X, in the gas", "what_changes": "the ligand X", "about": "These values are gathered from the members' own records, and the series may have further members that aren't given here. A pair of members is compared in the methods that have both. The methods disagree on it if two put it in opposite orders, each by more than any stated margin, and it's otherwise too close to tell if one is within that margin. Signs are counted likewise. A percentage is null where the mean size is within the margin. Agreement between methods doesn't show that they're right.", "quantities": [{"quantity": "the reaction's enthalpy at 298 K, in kJ/mol", "methods_and_checks": ["Single points, in Gaussian bases, on PBE0-D3(BJ) structures, with shared vibrational and spin–orbit terms. CCSD(T) is in a triple-zeta basis, with MP2's correction to quadruple zeta. A member may never have been made. The check that follows covers only the members that are marked as within it. On 16 measured enthalpies of reductive elimination (of H2, CH4, SiH4 or a halogen, mostly from groups 13 and 14), ωB97M-V is off by a mean of 11 kJ/mol (3.7%), and passes the marks that were set beforehand."], "members": [{"member": "InH3 (X = H)", "ωB97M-V": 19.0, "PBE0-D3(BJ)": 17.5, "r²SCAN-D4": 19.2, "ωB97M(2)": 13.1, "CCSD(T)": -0.3}, {"member": "InH2Me (X = Me)", "ωB97M-V": -18.8, "PBE0-D3(BJ)": -21.0, "r²SCAN-D4": -17.4, "ωB97M(2)": -23.5, "CCSD(T)": -33.8}, {"member": "InH2Et (X = Et)", "ωB97M-V": -25.7, "PBE0-D3(BJ)": -27.5, "r²SCAN-D4": -23.2, "ωB97M(2)": -29.9, "CCSD(T)": -39.3}, {"member": "InH2(nPr) (X = nPr, propyl)", "ωB97M-V": -21.8, "PBE0-D3(BJ)": -23.8, "r²SCAN-D4": -19.4, "ωB97M(2)": -25.8, "CCSD(T)": -34.9}, {"member": "InH2(iPr) (X = iPr, isopropyl)", "note": "In ωB97M-V, the saddle keeps 1 stray imaginary mode, of up to 78i cm⁻¹, which pushing the atoms that way didn't remove.", "ωB97M-V": -32.9, "PBE0-D3(BJ)": -34.3, "r²SCAN-D4": -29.7, "ωB97M(2)": -36.5, "CCSD(T)": -45.1}, {"member": "InH2(iBu) (X = iBu, isobutyl)", "note": "ωB97M-V's barrier is 26 kJ/mol above CCSD(T)'s 207 (both electronic), so the main value is unsure.", "ωB97M-V": -19.9, "PBE0-D3(BJ)": -21.9, "r²SCAN-D4": -18.1, "ωB97M(2)": -23.8, "CCSD(T)": -32.7}, {"member": "InH2(tBu) (X = tBu, tert-butyl)", "note": "In ωB97M-V, the saddle is a mixture of spins (⟨S²⟩ is 0.78, against 0.00 for a pure singlet), and its energy isn't corrected for that. Its own record has more doubts.", "ωB97M-V": -35.9, "PBE0-D3(BJ)": -37.0, "r²SCAN-D4": -31.7, "ωB97M(2)": -38.8, "CCSD(T)": -46.9}, {"member": "InH2(CF3) (X = CF3, trifluoromethyl)", "ωB97M-V": -24.7, "PBE0-D3(BJ)": -31.6, "r²SCAN-D4": -21.2, "ωB97M(2)": -32.8, "CCSD(T)": -46.6}, {"member": "InH2(vinyl) (X = vinyl, vinyl)", "ωB97M-V": -8.8, "PBE0-D3(BJ)": -10.7, "r²SCAN-D4": -5.6, "ωB97M(2)": -11.7, "CCSD(T)": -22.8}, {"member": "InH2Ph (X = Ph)", "ωB97M-V": -10.3, "PBE0-D3(BJ)": -12.1, "r²SCAN-D4": -7.1, "ωB97M(2)": -10.6, "CCSD(T)": -20.6}, {"member": "InH2(SiH3) (X = SiH3, silyl)", "ωB97M-V": 26.7, "PBE0-D3(BJ)": 34.2, "r²SCAN-D4": 34.6, "ωB97M(2)": 21.6, "CCSD(T)": 11.1}, {"member": "InH2(SiMe3) (X = SiMe3, trimethylsilyl)", "ωB97M-V": 13.6, "PBE0-D3(BJ)": 20.9, "r²SCAN-D4": 20.2, "ωB97M(2)": 9.9, "CCSD(T)": 0.5}, {"member": "InH2F (X = F)", "ωB97M-V": 83.6, "PBE0-D3(BJ)": 76.8, "r²SCAN-D4": 95.8, "ωB97M(2)": 80.1, "CCSD(T)": 62.9}, {"member": "InH2Cl (X = Cl)", "ωB97M-V": 130.2, "PBE0-D3(BJ)": 128.6, "r²SCAN-D4": 139.2, "ωB97M(2)": 126.1, "CCSD(T)": 113.0}, {"member": "InH2Br (X = Br)", "ωB97M-V": 145.5, "PBE0-D3(BJ)": 146.0, "r²SCAN-D4": 154.7, "ωB97M(2)": 144.6, "CCSD(T)": 130.6}, {"member": "InH2I (X = I)", "ωB97M-V": 152.0, "PBE0-D3(BJ)": 154.5, "r²SCAN-D4": 161.2, "ωB97M(2)": 152.7, "CCSD(T)": 138.3}, {"member": "InH2(NCO) (X = NCO, isocyanato)", "ωB97M-V": 80.7, "PBE0-D3(BJ)": 76.4, "r²SCAN-D4": 85.9, "ωB97M(2)": 80.6, "CCSD(T)": 69.4}, {"member": "InH2(NH2) (X = NH2, amido)", "ωB97M-V": 26.2, "PBE0-D3(BJ)": 21.9, "r²SCAN-D4": 32.8, "ωB97M(2)": 24.8, "CCSD(T)": 13.0}, {"member": "InH2(NHMe) (X = NHMe, methylamido)", "ωB97M-V": 25.7, "PBE0-D3(BJ)": 22.9, "r²SCAN-D4": 34.9, "ωB97M(2)": 25.8, "CCSD(T)": 15.2}, {"member": "InH2(NHtBu) (X = NHtBu, tert-butylamido)", "ωB97M-V": 25.8, "PBE0-D3(BJ)": 22.5, "r²SCAN-D4": 34.1, "ωB97M(2)": 27.0, "CCSD(T)": 17.1}, {"member": "InH2(NMe2) (X = NMe2, dimethylamido)", "ωB97M-V": 25.0, "PBE0-D3(BJ)": 23.0, "r²SCAN-D4": 35.8, "ωB97M(2)": 26.6, "CCSD(T)": 16.6}, {"member": "InH2(NEtMe) (X = NEtMe, ethylmethylamido)", "ωB97M-V": 23.5, "PBE0-D3(BJ)": 21.1, "r²SCAN-D4": 33.6, "ωB97M(2)": 24.9, "CCSD(T)": 15.3}, {"member": "InH2(NEt2) (X = NEt2, diethylamido)", "ωB97M-V": 20.1, "PBE0-D3(BJ)": 17.5, "r²SCAN-D4": 29.4, "ωB97M(2)": 21.8, "CCSD(T)": 12.9}, {"member": "InH2(NiPr2) (X = NiPr2, diisopropylamido)", "ωB97M-V": 18.2, "PBE0-D3(BJ)": 15.1, "r²SCAN-D4": 26.2, "ωB97M(2)": 20.4, "CCSD(T)": 11.6}, {"member": "InH2(hmds) (X = hmds, bis(trimethylsilyl)amido)", "ωB97M-V": 35.1, "PBE0-D3(BJ)": 31.4, "r²SCAN-D4": 40.2, "ωB97M(2)": 36.1, "CCSD(T)": 28.1}, {"member": "InH2(OH) (X = OH, hydroxo)", "ωB97M-V": 43.5, "PBE0-D3(BJ)": 38.2, "r²SCAN-D4": 54.6, "ωB97M(2)": 43.1, "CCSD(T)": 29.0}, {"member": "InH2(OMe) (X = OMe, methoxo)", "ωB97M-V": 41.6, "PBE0-D3(BJ)": 37.2, "r²SCAN-D4": 54.1, "ωB97M(2)": 41.7, "CCSD(T)": 29.1}, {"member": "InH2(OEt) (X = OEt, ethoxo)", "ωB97M-V": 42.9, "PBE0-D3(BJ)": 38.7, "r²SCAN-D4": 55.3, "ωB97M(2)": 43.6, "CCSD(T)": 31.6}, {"member": "InH2(OiPr) (X = OiPr, isopropoxo)", "ωB97M-V": 43.2, "PBE0-D3(BJ)": 38.7, "r²SCAN-D4": 55.1, "ωB97M(2)": 44.7, "CCSD(T)": 32.9}, {"member": "InH2(OSiMe3) (X = OSiMe3, trimethylsiloxo)", "ωB97M-V": 60.1, "PBE0-D3(BJ)": 54.6, "r²SCAN-D4": 69.3, "ωB97M(2)": 60.9, "CCSD(T)": 50.0}, {"member": "InH2(SH) (X = SH, sulfanyl)", "ωB97M-V": 99.2, "PBE0-D3(BJ)": 101.3, "r²SCAN-D4": 109.3, "ωB97M(2)": 96.9, "CCSD(T)": 84.9}, {"member": "InH2(SMe) (X = SMe, methanethiolato)", "ωB97M-V": 90.3, "PBE0-D3(BJ)": 92.9, "r²SCAN-D4": 101.3, "ωB97M(2)": 88.6, "CCSD(T)": 77.8}], "agreement": {"margin": 4.0, "all methods": {"on_each_member's_sign": {"agree": 30, "disagree": 0, "too_close_to_tell": 2}, "on_each_pair's_order": {"agree": 435, "disagree": 6, "too_close_to_tell": 55}}, "PBE0-D3(BJ) against ωB97M-V": {"on_each_member's_sign": {"agree": 32, "disagree": 0}, "on_each_pair's_order": {"agree": 449, "disagree": 1, "too_close_to_tell": 46}, "mean_difference": -1.9, "mean_absolute_difference_as_percent_of_the_mean_size": 7.2, "mean_absolute_difference_in_changes_between_members_as_percent_of_their_mean_size": 6.2}, "r²SCAN-D4 against ωB97M-V": {"on_each_member's_sign": {"agree": 32, "disagree": 0}, "on_each_pair's_order": {"agree": 458, "disagree": 0, "too_close_to_tell": 38}, "mean_difference": 7.2, "mean_absolute_difference_as_percent_of_the_mean_size": 15.7, "mean_absolute_difference_in_changes_between_members_as_percent_of_their_mean_size": 7.6}, "ωB97M(2) against ωB97M-V": {"on_each_member's_sign": {"agree": 32, "disagree": 0}, "on_each_pair's_order": {"agree": 456, "disagree": 0, "too_close_to_tell": 40}, "mean_difference": -1.58, "mean_absolute_difference_as_percent_of_the_mean_size": 5.2, "mean_absolute_difference_in_changes_between_members_as_percent_of_their_mean_size": 5.4}, "CCSD(T) against ωB97M-V": {"on_each_member's_sign": {"agree": 30, "disagree": 0, "too_close_to_tell": 2}, "on_each_pair's_order": {"agree": 448, "disagree": 0, "too_close_to_tell": 48}, "mean_difference": -12.7, "mean_absolute_difference_as_percent_of_the_mean_size": 27.5, "mean_absolute_difference_in_changes_between_members_as_percent_of_their_mean_size": 7.4}}}, {"quantity": "the saddle point's enthalpy over the separate reactants at 298 K, in kJ/mol", "methods_and_checks": ["Single points, in Gaussian bases, on PBE0-D3(BJ) structures, with shared vibrational and spin–orbit terms. CCSD(T) is in a triple-zeta basis, with MP2's correction to quadruple zeta. A member may never have been made. The check that follows covers only the members that are marked as within it. A check on 9 measured activation energies (of β-hydride elimination from alkyls of B, Al and Ga, and of the decay of SiH4, Si2H6 and GeH4) missed its marks, as only 5 gave a saddle in PBE0. With ωB97M-V added for such saddles, 9 of the same cases give one, and ωB97M-V is off by a mean of 10 kJ/mol (6.3%), and most on Si2H6, whose saddle lies under its products. Its changes between like molecules are 83% off, and too few are clear for a verdict."], "members": [{"member": "InH3 (X = H)", "ωB97M-V": 230.2, "PBE0-D3(BJ)": 211.6, "r²SCAN-D4": 202.6, "ωB97M(2)": 232.1, "CCSD(T)": 212.3}, {"member": "InH2Me (X = Me)", "ωB97M-V": 245.4, "PBE0-D3(BJ)": 224.5, "r²SCAN-D4": 211.6, "ωB97M(2)": 243.8, "CCSD(T)": 226.2}, {"member": "InH2Et (X = Et)", "ωB97M-V": 243.9, "PBE0-D3(BJ)": 221.7, "r²SCAN-D4": 207.9, "ωB97M(2)": 240.2, "CCSD(T)": 220.9}, {"member": "InH2(nPr) (X = nPr, propyl)", "ωB97M-V": 225.8, "PBE0-D3(BJ)": 202.2, "r²SCAN-D4": 184.1, "ωB97M(2)": 219.3, "CCSD(T)": 201.0}, {"member": "InH2(iPr) (X = iPr, isopropyl)", "note": "PBE0-D3(BJ) gave no saddle here that could be followed down to both sides, so for this barrier the structures and vibrations of the saddle and the reactants are ωB97M-V's. In ωB97M-V, the saddle keeps 1 stray imaginary mode, of up to 78i cm⁻¹, which pushing the atoms that way didn't remove.", "ωB97M-V": 235.3, "PBE0-D3(BJ)": 212.4, "r²SCAN-D4": 199.1, "ωB97M(2)": 230.6, "CCSD(T)": 212.3}, {"member": "InH2(iBu) (X = iBu, isobutyl)", "note": "ωB97M-V's barrier is 26 kJ/mol above CCSD(T)'s 207 (both electronic), so the main value is unsure.", "ωB97M-V": 226.8, "PBE0-D3(BJ)": 202.8, "r²SCAN-D4": 184.0, "ωB97M(2)": 219.0, "CCSD(T)": 200.5}, {"member": "InH2(tBu) (X = tBu, tert-butyl)", "note": "PBE0-D3(BJ) gave no saddle here that could be followed down to both sides, so for this barrier the structures and vibrations of the saddle and the reactants are ωB97M-V's. In ωB97M-V, the saddle is a mixture of spins (⟨S²⟩ is 0.78, against 0.00 for a pure singlet), and its energy isn't corrected for that. The DFT code warned of the saddle in CCSD(T) (other roots), so that method's value is less sure.", "ωB97M-V": 202.2, "PBE0-D3(BJ)": 179.0, "r²SCAN-D4": 160.7, "ωB97M(2)": 210.0, "CCSD(T)": 187.3}, {"member": "InH2(CF3) (X = CF3, trifluoromethyl)", "ωB97M-V": 233.1, "PBE0-D3(BJ)": 208.8, "r²SCAN-D4": 193.0, "ωB97M(2)": 231.6, "CCSD(T)": 209.2}, {"member": "InH2(vinyl) (X = vinyl, vinyl)", "ωB97M-V": 232.3, "PBE0-D3(BJ)": 212.7, "r²SCAN-D4": 199.9, "ωB97M(2)": 230.4, "CCSD(T)": 217.4}, {"member": "InH2Ph (X = Ph)", "ωB97M-V": 241.7, "PBE0-D3(BJ)": 218.9, "r²SCAN-D4": 205.6, "ωB97M(2)": 238.3, "CCSD(T)": 224.3}, {"member": "InH2(SiH3) (X = SiH3, silyl)", "ωB97M-V": 144.9, "PBE0-D3(BJ)": 133.7, "r²SCAN-D4": 128.1, "ωB97M(2)": 145.8, "CCSD(T)": 135.9}, {"member": "InH2(SiMe3) (X = SiMe3, trimethylsilyl)", "ωB97M-V": 126.7, "PBE0-D3(BJ)": 118.9, "r²SCAN-D4": 112.6, "ωB97M(2)": 127.2, "CCSD(T)": 118.7}, {"member": "InH2F (X = F)", "ωB97M-V": 182.5, "PBE0-D3(BJ)": 167.5, "r²SCAN-D4": 161.5, "ωB97M(2)": 182.3, "CCSD(T)": 176.4}, {"member": "InH2Cl (X = Cl)", "ωB97M-V": 192.9, "PBE0-D3(BJ)": 170.1, "r²SCAN-D4": 163.1, "ωB97M(2)": 193.9, "CCSD(T)": 180.7}, {"member": "InH2Br (X = Br)", "ωB97M-V": 188.5, "PBE0-D3(BJ)": 163.3, "r²SCAN-D4": 156.2, "ωB97M(2)": 189.0, "CCSD(T)": 174.2}, {"member": "InH2I (X = I)", "ωB97M-V": 183.9, "PBE0-D3(BJ)": 156.0, "r²SCAN-D4": 148.3, "ωB97M(2)": 183.4, "CCSD(T)": 165.1}, {"member": "InH2(NCO) (X = NCO, isocyanato)", "ωB97M-V": 207.7, "PBE0-D3(BJ)": 185.4, "r²SCAN-D4": 176.2, "ωB97M(2)": 207.6, "CCSD(T)": 197.2}, {"member": "InH2(NH2) (X = NH2, amido)", "ωB97M-V": 219.1, "PBE0-D3(BJ)": 199.6, "r²SCAN-D4": 189.6, "ωB97M(2)": 217.6, "CCSD(T)": 204.3}, {"member": "InH2(NHMe) (X = NHMe, methylamido)", "ωB97M-V": 211.0, "PBE0-D3(BJ)": 190.0, "r²SCAN-D4": 178.2, "ωB97M(2)": 206.8, "CCSD(T)": 192.7}, {"member": "InH2(NHtBu) (X = NHtBu, tert-butylamido)", "ωB97M-V": 208.3, "PBE0-D3(BJ)": 187.4, "r²SCAN-D4": 176.0, "ωB97M(2)": 202.8, "CCSD(T)": 189.5}, {"member": "InH2(NMe2) (X = NMe2, dimethylamido)", "ωB97M-V": 208.3, "PBE0-D3(BJ)": 186.7, "r²SCAN-D4": 174.8, "ωB97M(2)": 203.7, "CCSD(T)": 189.9}, {"member": "InH2(NEtMe) (X = NEtMe, ethylmethylamido)", "ωB97M-V": 204.1, "PBE0-D3(BJ)": 182.7, "r²SCAN-D4": 170.9, "ωB97M(2)": 199.1, "CCSD(T)": 185.5}, {"member": "InH2(NEt2) (X = NEt2, diethylamido)", "ωB97M-V": 201.9, "PBE0-D3(BJ)": 180.6, "r²SCAN-D4": 168.6, "ωB97M(2)": 196.3, "CCSD(T)": 183.2}, {"member": "InH2(NiPr2) (X = NiPr2, diisopropylamido)", "ωB97M-V": 205.4, "PBE0-D3(BJ)": 185.5, "r²SCAN-D4": 172.5, "ωB97M(2)": 202.5, "CCSD(T)": 192.1}, {"member": "InH2(hmds) (X = hmds, bis(trimethylsilyl)amido)", "ωB97M-V": 198.1, "PBE0-D3(BJ)": 178.0, "r²SCAN-D4": 165.5, "ωB97M(2)": 193.8, "CCSD(T)": 183.7}, {"member": "InH2(OH) (X = OH, hydroxo)", "ωB97M-V": 193.9, "PBE0-D3(BJ)": 177.9, "r²SCAN-D4": 170.8, "ωB97M(2)": 193.9, "CCSD(T)": 185.7}, {"member": "InH2(OMe) (X = OMe, methoxo)", "ωB97M-V": 186.1, "PBE0-D3(BJ)": 169.0, "r²SCAN-D4": 161.5, "ωB97M(2)": 184.6, "CCSD(T)": 176.7}, {"member": "InH2(OEt) (X = OEt, ethoxo)", "ωB97M-V": 186.9, "PBE0-D3(BJ)": 169.9, "r²SCAN-D4": 162.4, "ωB97M(2)": 185.0, "CCSD(T)": 177.0}, {"member": "InH2(OiPr) (X = OiPr, isopropoxo)", "ωB97M-V": 187.0, "PBE0-D3(BJ)": 170.0, "r²SCAN-D4": 162.2, "ωB97M(2)": 185.0, "CCSD(T)": 176.6}, {"member": "InH2(OSiMe3) (X = OSiMe3, trimethylsiloxo)", "ωB97M-V": 192.4, "PBE0-D3(BJ)": 175.2, "r²SCAN-D4": 167.6, "ωB97M(2)": 190.1, "CCSD(T)": 182.8}, {"member": "InH2(SH) (X = SH, sulfanyl)", "ωB97M-V": 208.0, "PBE0-D3(BJ)": 183.5, "r²SCAN-D4": 174.5, "ωB97M(2)": 207.8, "CCSD(T)": 191.4}, {"member": "InH2(SMe) (X = SMe, methanethiolato)", "ωB97M-V": 195.5, "PBE0-D3(BJ)": 173.3, "r²SCAN-D4": 164.3, "ωB97M(2)": 194.3, "CCSD(T)": 180.4}], "agreement": {"margin": 4.0, "all methods": {"on_each_member's_sign": {"agree": 32, "disagree": 0}, "on_each_pair's_order": {"agree": 389, "disagree": 14, "too_close_to_tell": 93}}, "PBE0-D3(BJ) against ωB97M-V": {"on_each_member's_sign": {"agree": 32, "disagree": 0}, "on_each_pair's_order": {"agree": 424, "disagree": 1, "too_close_to_tell": 71}, "mean_difference": -20.3, "mean_absolute_difference_as_percent_of_the_mean_size": 9.9, "mean_absolute_difference_in_changes_between_members_as_percent_of_their_mean_size": 15.4}, "r²SCAN-D4 against ωB97M-V": {"on_each_member's_sign": {"agree": 32, "disagree": 0}, "on_each_pair's_order": {"agree": 404, "disagree": 7, "too_close_to_tell": 85}, "mean_difference": -31.1, "mean_absolute_difference_as_percent_of_the_mean_size": 15.2, "mean_absolute_difference_in_changes_between_members_as_percent_of_their_mean_size": 26.2}, "ωB97M(2) against ωB97M-V": {"on_each_member's_sign": {"agree": 32, "disagree": 0}, "on_each_pair's_order": {"agree": 427, "disagree": 2, "too_close_to_tell": 67}, "mean_difference": -1.94, "mean_absolute_difference_as_percent_of_the_mean_size": 1.3, "mean_absolute_difference_in_changes_between_members_as_percent_of_their_mean_size": 11.4}, "CCSD(T) against ωB97M-V": {"on_each_member's_sign": {"agree": 32, "disagree": 0}, "on_each_pair's_order": {"agree": 412, "disagree": 0, "too_close_to_tell": 84}, "mean_difference": -15.6, "mean_absolute_difference_as_percent_of_the_mean_size": 7.6, "mean_absolute_difference_in_changes_between_members_as_percent_of_their_mean_size": 21.5}}}]}